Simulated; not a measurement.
{"formula": "Na2GdIO6", "space_group": "P2_1/c", "property": "altermagnetism and spin splitting", "method": {"name": "r²SCAN", "program": "dft", "known_error": "Its classing of a given order agreed with a second analysis for all 137 antiferromagnets in our tests, and r²SCAN overstated the largest splitting by 40% in the one metal that we set against photoemission (Yang et al., arXiv:2405.12575)."}, "notes": ["These values belong to the calculated collinear order, which may well not be the real one, and another order would have others.", "The remaining notes are on the crystal's structure and ground state.", "The gap in r²SCAN is typically 20 to 30% too narrow, by our tests.", "r²SCAN can choose the wrong magnetic order, or give one to a crystal that really has none."], "caution": "The crystal's structure or ground state is in some doubt; see the notes after the results.", "values": {"is_altermagnet": true, "largest_spin_moment_within_a_sphere_μB": 6.84, "wave_type": "d", "mean_splitting_in_the_top_1_eV_of_filled_states_eV": 0.015, "mean_splitting_in_the_bottom_1_eV_of_empty_states_eV": 0.008, "largest_splitting_in_those_filled_states_eV": 0.103, "is_clearly_below_other_sorts_of_order": false, "best_other_order_less_best_altermagnet_meV_per_magnetic_atom": 0.0}, "structure": {"cell": {"a": 5.602, "b": 5.728, "c": 9.764, "beta": 124.84}, "sites": [["Na", "4e", 0.2578, 0.0396, 0.7486], ["Gd", "2a", 0, 0, 0], ["I", "2d", 0.5, 0, 0.5], ["O", "4e", 0.1829, 0.0329, 0.276], ["O", "4e", 0.2731, 0.6818, 0.0446], ["O", "4e", 0.3787, 0.2295, 0.0532]], "relaxed_in": "r²SCAN", "starting_structure": "a guess, made by putting other elements into another crystal's structure, and relaxing or resizing it with learned potentials"}, "ground_state": {"method": "r²SCAN", "program": "dft", "energy_above_hull_meV_per_atom": 0, "magnetic_order": "antiferromagnetic", "kind_of_order_is_decided_in_this_method": false}, "notes_on_the_results": {"notes": ["In the calculated order, spins are parallel out to 5.60 Å, and opposed in all of the Gd–Gd pairs at 5.67 Å and in none at 5.73 Å. The real crystal's pattern can be another.", "It is an altermagnet, of d-wave type. No translation or inversion takes one spin's atoms to the other's, but a twofold screw rotation does. So the two spins' bands are split, with a sign that changes across two surfaces through Γ. Of the orders that were searched, the best that isn't an altermagnet lies within 0.5 meV per Gd of it, which is too close to rank. That compares the best order of each sort on the structure and k-points of the search's rougher runs, and so leaves out what each gains by relaxing. The two oppose about the same shares of the near pairs of spins, so a list of orders by those shares may show them as one. An order that alternates from cell to cell is no altermagnet. For each of the 7 distinct ways to double the cell, the one that is most like this order was also run, with no atom moved from this order's own relaxed structure. The lowest of those, which alternates across the (1 1 −1) planes, lies within 0.5 meV per Gd of it, which is too close to rank. The energy that is given for the best other order counts the lowest of the doubled cells too.", "The splittings leave out spin–orbit coupling, and are between each band and the same band of the other spin at its k-point. A mean splitting is over a mesh of 251 k-points that is skewed to keep off the planes where symmetry allows no splitting. The largest splitting found in the top 1 eV of the filled states is 0.10 eV, between −1.07 and −0.97 eV from the valence top, at a point near k = (0.5, 0.1, −0.38). Bands are paired in order of energy, which understates a splitting where they cross. Here k is in the reciprocal axes of the conventional cell.", "The remaining notes are on the crystal's structure and ground state.", "The magnetic order is undecided, since the lowest states are too close to rank with confidence.", "The gap depends on the order: in r²SCAN and on the same k-points, another state, with a net moment of 7.0 μB per formula unit, has a gap that is 0.16 eV narrower."]}, "run_times": {"this_property": ["r²SCAN single point with band energies (20 atoms, 150 k-points, bands at 125 k-points, spin-polarised): 32 s on 16 vCPUs (AMD EPYC).", "r²SCAN single point, 8 runs (spin-polarised): from 14 s to 56 s (both of those: 40 atoms, 48 k-points) on 16 vCPUs, summing to 4.7 min.", "Together these used 84 vCPU-minutes."]}}